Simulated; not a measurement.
{"formula": "Yb2V2O7", "space_group": "Fd-3m", "property": "magnetic moments under pressure", "method": {"name": "r²SCAN+U (U = 1 eV on V), from cells of slightly less and more volume with the shape and atoms relaxed, at 0 K", "program": "dft", "known_error": "In our tests of r²SCAN on three strongly magnetic metals, the net moment's fall with pressure was within 12% of the measured one in two of them, but three times too small in YFe₂, and in 29 crystals whose d ln m/d ln V was 1 or more, another meta-GGA found no magnetic order in half, and typically differed by a factor of two in the rest."}, "notes": ["The values leave out spin–orbit coupling.", "The remaining notes are on the crystal's structure and ground state.", "One compound that might be among its lowest competing phases, Yb₂V₃O₉ (structure by analogy, space group P1, with 28 atoms in its primitive cell), went uncalculated, so the energy above the hull may be too low.", "A real form can lie above another if it is made at high pressure or temperature. DFT can also misrank two forms, as r²SCAN puts rutile above anatase, and hcp Co above bcc.", "r²SCAN binds trivalent Yb too weakly, by about 0.6 eV for each Yb atom beyond its usual error, and divalent YbCl₂ by 0.4, in our tests against measurement. It also puts Yb's filled 4f levels too high, which narrows the gap of a compound of divalent Yb or closes it.", "r²SCAN+U can choose the wrong magnetic order, or give one to a crystal that really has none."], "caution": "Some of these results are doubtful; see the notes after them.", "values": {"log_moment_slope_with_log_volume": null, "hydrostatic_bulk_modulus_GPa": null}, "structure": {"origin_choice": 2, "cell": {"a": 9.922}, "sites": [["Yb", "16c", 0, 0, 0], ["V", "16d", 0.5, 0.5, 0.5], ["O", "8a", 0.125, 0.125, 0.125], ["O", "48f", 0.419, 0.125, 0.125]], "relaxed_in": "r²SCAN+U (U = 1 eV on V)", "starting_structure": "a calculated one from the Materials Project"}, "ground_state": {"method": "r²SCAN+U", "program": "dft", "energy_above_hull_meV_per_atom": 23, "magnetic_order": "ferrimagnetic", "kind_of_order_is_decided_in_this_method": false}, "notes_on_the_results": {"notes": ["The moments end in another state, even with no strain, so the numbers that follow may be far off, and don't count as results. With 2% less and more volume (steps of 0.02 in ln V), and the shape and atoms relaxed, in the same magnetic order, the pressure changes by +4.43 and −3.95 GPa, which is a bulk modulus of 210 GPa. The integral of the spin density's size, which is 0.38 μB per atom, changes by +3.06% when squeezed and by +2.63% when stretched, but some spins turn over, so no slope is given.", "Its elastic constants didn't settle whether the structure is mechanically stable, and these results are for it with its symmetry kept.", "The remaining notes are on the crystal's structure and ground state.", "Another structure of this formula, one built by analogy with a form of Ca₂V₂O₇, in space group P-1, lies 12 meV per atom below the crystal.", "The magnetic order is undecided, since the lowest states are too close to rank with confidence.", "The crystal comes out as a metal with its U, which suits insulators: a U favours moments, and an order of charges or orbitals that would open a gap can be missed.", "Spin–orbit coupling takes the ground state's density of states at the Fermi level from 0.55 to 0.90 per eV per atom. So large a change may come from a sharp peak, and is then unreliable."]}, "run_times": {"this_property": ["r²SCAN+U relaxation in a fixed cell, 3 runs (22 atoms, 7×7×7 k-mesh, spin-polarised, 3 steps): 90 s to 1.9 min each on 16 vCPUs (AMD EPYC), summing to 5.0 min."]}}